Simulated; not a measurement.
{"material": "amorphous Nb₅₈Ti₃₂Zr₁₀ oxide", "family": "optical oxide films and glasses", "design": {"base": "Nb", "second": "Zr", "second_percent": 10, "third": "Ti", "third_percent": 32, "fourth": null, "fourth_percent": 0}, "nominal_atomic_percent": {"Nb": 17.63, "O": 69.6, "Ti": 9.73, "Zr": 3.04}, "method": "One cell of this glass, which learned potentials quenched from the melt and DFT then relaxed. One cell's values scatter about the glass's. Springs kept the hot anions from pairing. So fast a quench leaves more disorder than a real glass has, and the composition may really crystallise or unmix. VASP then calculated the cells in r²SCAN+rVV10 at one k-point, without spin. A cell counts as relaxed if no force is over 0.15 eV/Å. A learned potential proposes how the ions follow a strain or a field, and directions in which it slides are pinned. That can leave one cell's modulus a fifth too high. The moduli are Voigt's averages, an upper bound. Neighbours are counted within 1.32 times the cation's usual distance to its three nearest anions, and their means are over the cations. The mean bond length averages each kind of bond's median. The formation energy is from the elements' crystals and molecules, whose runs had their own cutoff and k-meshes, with no correction. The electrons' responses are plain r²SCAN's. The spectrum is of independent electrons on a finer mesh, with the empty bands raised by HSE06's shift. Tauc's line is fitted where α is 30,000 to 200,000 per cm, and no gap is given where it ends well below the cells' lowest transitions. The index is at 633 nm, from ε∞ in a finite field, with that spectrum's dispersion.", "check_against_measurements": {"summary": "Against measurements on dense films and bulk glasses of oxides and oxynitrides, this method's mean error, and its root-mean-square error in a change, were: density 1% low and 5% (45 cases); Young's modulus 18% low and 21% (29 cases); index 1% high and 3% (34 cases); dielectric constant κ 3% low and 37% (76 cases); Tauc gap 13% low and 23% (31 cases, and 1 with no value). Over amorphous materials of all sorts, they were 1% high and 2% for 50 bond lengths, and 1% high and 13% for 53 coordination numbers. No formation energy or thermal conductivity was compared.", "properties": {"density": {"bar": "met", "least_change_taken_as_resolved": "12%"}, "Young's modulus": {"bar": "missed, with an error in a change of 21% (23% among films), against a bar of 11% and 64% for predicting no change", "least_change_taken_as_resolved": "26%"}, "refractive index": {"bar": "missed, with an error in a change of 4.1% among films, against a bar of 3.5% and 19% for predicting no change", "least_change_taken_as_resolved": "7%"}, "dielectric constant κ": {"bar": "missed, with an error in a change of 37% (45% among films), against a bar of 15% and 90% for predicting no change", "least_change_taken_as_resolved": "57%"}, "Tauc gap": {"bar": "missed, with an error in a change of 23%, against a bar of 9% and 39% for predicting no change", "least_change_taken_as_resolved": "26%"}, "mean bond length": {"bar": "missed, with an error in a change of 2.7% among films, against a bar of 2% and 22% for predicting no change", "least_change_taken_as_resolved": "4%"}, "mean coordination number": {"bar": "missed, with an error in a change of 13% (15% among films), against a bar of 10% and 69% for predicting no change", "least_change_taken_as_resolved": "17%"}}}, "atoms_in_the_cell": {"Nb": 18, "O": 71, "Ti": 10, "Zr": 3}, "density_g_per_cm3": 4.754, "youngs_modulus_gpa": 105.014, "mean_coordination": 5.839, "mean_bond_length_angstrom": 1.981, "formation_energy_ev_per_atom": -3.054, "static_dielectric_constant": 27.809, "refractive_index": 2.342, "tauc_gap_ev": 4.12, "bulk_modulus_gpa": 88.615, "shear_modulus_gpa": 40.313, "electronic_dielectric_constant": 5.183, "hse06_gap_between_levels_at_gamma_ev": 4.259, "failures": [], "structure_from_the_learned_potential": {"cubic_cell_side_angstrom": 10.777, "positions_angstrom": {"Nb": [[10.415, 4.064, 0.084], [7.411, 5.052, 1.695], [6.534, 10.58, 2.653], [3.582, 8.966, 6.131], [6.445, 7.878, 0.345], [2.716, 3.264, 3.768], [9.88, 1.323, 2.426], [3.899, 6.372, 9.163], [10.455, 9.701, 0.115], [9.709, 10.333, 6.26], [0.144, 7.414, 5.96], [4.039, 0.029, 9.256], [4.191, 5.622, 5.926], [1.208, 4.165, 7.446], [3.374, 3.522, 10.629], [7.931, 5.705, 6.221], [5.054, 1.169, 5.88], [4.028, 5.953, 2.198]], "O": [[0.04, 3.889, 6.114], [9.647, 6.085, 5.061], [6.415, 5.658, 0.163], [9.339, 8.746, 5.165], [5.739, 10.744, 9.328], [9.292, 1.566, 7.167], [0.269, 7.522, 3.808], [3.797, 7.002, 7.24], [4.199, 1.282, 7.444], [6.54, 9.618, 0.942], [4.764, 7.686, 5.122], [3.033, 1.658, 9.947], [3.686, 3.665, 2.011], [9.319, 6.731, 7.288], [2.522, 1.482, 2.818], [1.198, 8.247, 0.486], [8.274, 0.591, 2.013], [5.804, 4.904, 2.745], [7.3, 9.193, 3.649], [8.903, 10.477, 10.298], [7.792, 4.756, 7.818], [3.609, 5.562, 0.344], [7.721, 7.191, 1.655], [2.869, 4.433, 9.096], [7.254, 3.151, 1.973], [8.533, 10.055, 7.84], [3.641, 5.237, 4.116], [5.076, 1.322, 1.728], [0.206, 5.704, 0.767], [10.012, 8.034, 9.688], [5.918, 5.193, 5.968], [10.773, 0.197, 3.59], [0.249, 0.636, 0.974], [3.541, 10.193, 0.29], [7.374, 2.203, 9.213], [8.492, 4.38, 10.776], [9.475, 2.338, 4.13], [10.604, 8.762, 7.275], [2.498, 6.948, 2.487], [2.131, 9.758, 2.867], [7.332, 6.865, 4.535], [1.129, 6.129, 6.772], [1.955, 8.365, 5.616], [0.672, 0.128, 6.023], [8.378, 0.353, 5.173], [9.982, 2.204, 9.823], [6.595, 2.046, 6.427], [7.49, 7.859, 9.571], [0.818, 10.54, 9.483], [1.233, 4.353, 3.55], [1.357, 3.117, 0.193], [6.446, 1.378, 3.824], [4.806, 7.748, 9.991], [1.205, 2.419, 8.172], [3.307, 10.667, 5.232], [3.464, 9.527, 7.915], [0.184, 4.922, 9.111], [5.259, 5.26, 8.549], [7.113, 7.741, 6.898], [2.066, 6.987, 9.142], [5.096, 7.354, 1.84], [5.147, 3.245, 10.354], [1.805, 2.193, 5.029], [5.615, 10.044, 5.907], [10.159, 3.187, 1.888], [8.983, 5.464, 2.755], [8.201, 4.056, 5.268], [10.027, 8.863, 1.882], [4.77, 9.944, 2.996], [4.485, 2.629, 4.527], [2.996, 4.278, 6.504]], "Ti": [[1.642, 0.474, 4.454], [0.598, 6.842, 10.087], [6.515, 8.363, 5.308], [5.637, 2.738, 2.752], [1.222, 8.268, 2.402], [1.039, 1.54, 9.775], [8.301, 2.106, 5.714], [8.67, 8.206, 8.229], [8.669, 1.11, 8.983], [3.541, 0.034, 1.977]], "Zr": [[6.778, 4.17, 9.438], [8.956, 7.61, 3.367], [10.065, 4.255, 4.048]]}}, "structure_relaxed_by_dft": {"cubic_cell_side_angstrom": 10.754, "positions_angstrom": {"Nb": [[10.372, 4.054, 0.03], [7.4, 5.065, 1.641], [6.533, 10.592, 2.647], [3.581, 8.922, 6.135], [6.397, 7.889, 0.327], [2.73, 3.282, 3.851], [9.881, 1.328, 2.403], [3.837, 6.328, 9.169], [10.394, 9.678, 0.103], [9.695, 10.32, 6.265], [0.152, 7.39, 5.937], [4.027, 0.005, 9.258], [4.238, 5.577, 6.007], [1.208, 4.115, 7.407], [3.332, 3.509, 10.671], [7.951, 5.684, 6.172], [5.029, 1.165, 5.905], [4.028, 5.938, 2.244]], "O": [[0.02, 3.852, 6.096], [9.65, 6.053, 5.025], [6.366, 5.661, 0.111], [9.298, 8.709, 5.168], [5.729, 10.681, 9.316], [9.272, 1.556, 7.125], [0.259, 7.535, 3.789], [3.76, 6.997, 7.226], [4.185, 1.283, 7.478], [6.506, 9.625, 0.941], [4.785, 7.656, 5.142], [3.011, 1.631, 9.986], [3.697, 3.685, 2.053], [9.327, 6.681, 7.274], [2.531, 1.503, 2.859], [1.205, 8.243, 0.482], [8.27, 0.592, 2.001], [5.827, 4.917, 2.741], [7.281, 9.165, 3.614], [8.86, 10.487, 10.273], [7.751, 4.745, 7.776], [3.577, 5.556, 0.375], [7.693, 7.174, 1.61], [2.834, 4.423, 9.12], [7.239, 3.149, 1.93], [8.501, 10.046, 7.829], [3.669, 5.246, 4.175], [5.092, 1.332, 1.744], [0.175, 5.709, 0.739], [9.975, 8.024, 9.678], [5.969, 5.177, 5.887], [0.019, 0.196, 3.566], [0.278, 0.636, 0.939], [3.569, 10.152, 0.33], [7.34, 2.217, 9.175], [8.448, 4.371, 10.725], [9.478, 2.312, 4.105], [10.552, 8.744, 7.269], [2.495, 6.945, 2.51], [2.148, 9.747, 2.888], [7.337, 6.853, 4.526], [1.132, 6.091, 6.726], [1.943, 8.355, 5.597], [0.691, 0.111, 6.025], [8.374, 0.325, 5.138], [9.95, 2.21, 9.799], [6.584, 2.035, 6.435], [7.472, 7.864, 9.549], [0.816, 10.488, 9.441], [1.262, 4.374, 3.556], [1.339, 3.113, 0.21], [6.483, 1.426, 3.83], [4.769, 7.718, 9.965], [1.206, 2.385, 8.169], [3.319, 10.651, 5.255], [3.455, 9.492, 7.915], [0.176, 4.876, 9.068], [5.141, 5.208, 8.379], [7.112, 7.719, 6.892], [2.049, 6.986, 9.082], [5.085, 7.34, 1.849], [5.099, 3.245, 10.325], [1.786, 2.188, 5.053], [5.624, 10.022, 5.909], [10.138, 3.194, 1.878], [8.958, 5.463, 2.721], [8.202, 4.026, 5.22], [9.99, 8.862, 1.854], [4.771, 9.952, 3.033], [4.499, 2.634, 4.572], [2.98, 4.202, 6.465]], "Ti": [[1.655, 0.458, 4.454], [0.595, 6.86, 10.08], [6.523, 8.365, 5.29], [5.654, 2.769, 2.756], [1.239, 8.262, 2.402], [1.044, 1.498, 9.776], [8.263, 2.082, 5.664], [8.623, 8.18, 8.166], [8.639, 1.125, 8.943], [3.545, 0.058, 2.001]], "Zr": [[6.704, 4.173, 9.365], [8.931, 7.603, 3.342], [10.053, 4.233, 3.996]]}}, "run_times": ["melt and quench on the learned potential PET-MAD-S 1.6 (with VASP's single points, to correct its pressure), 6 runs (102 atoms): 7,778 to 8,838 s each on 4 vCPUs (AMD EPYC).", "r²SCAN+rVV10 relaxation in VASP, 6 runs (102 atoms): 632 to 2,081 s each on 16 vCPUs (AMD EPYC).", "r²SCAN response to a field in VASP, 4 runs (102 atoms): 1,855 to 3,014 s each on 16 vCPUs (AMD EPYC, Intel Xeon).", "r²SCAN+rVV10 force constants in VASP, 4 runs (102 atoms): 628 to 1,128 s each on 16 vCPUs (AMD EPYC, Intel Xeon).", "r²SCAN+rVV10 elastic constants in VASP, 6 runs (102 atoms): 1,216 to 1,937 s each on 16 vCPUs (AMD EPYC, Intel Xeon).", "HSE06 levels in VASP, 4 runs (102 atoms): 325 to 398 s each on 16 vCPUs (AMD EPYC).", "r²SCAN optical spectrum in VASP, 4 runs (102 atoms): 953 to 1,189 s each on 16 vCPUs (AMD EPYC, Intel Xeon).", "r²SCAN response to a field in VASP (again, by damped steps, as the Born charges had missed their sum rule) (102 atoms): 5,232 s on 16 vCPUs (Intel Xeon)."]}